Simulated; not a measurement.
{"title": "On LaCl₃(10-10), one La atom takes 2 dmae in exchange for the surface's halide", "sort": "ligand exchange", "process": "A model of a step in thermal atomic layer etching. Materials and reagents are varied systematically, so this pair needn't be a known or workable etch.", "surface": "LaCl₃(10-10). The reacting atom is one of the top La atoms, chosen for its low coordination. It starts with 8 Cl as neighbours, of which no Cl is terminal.", "notation": "Each energy is that of its equation's right side less the left, so it's negative where energy is released. What isn't in square brackets is a gas. dmae is 2-dimethylaminoethoxide.", "series": [{"series": "On chlorides, heavier halides and chlorinated surfaces, a metal atom takes 2 dmae in exchange for the surface's halide", "what_changes": "the surface", "here": "LaCl₃(10-10)"}, {"series": "On LaCl₃(10-10), one La atom takes 2 of an anionic ligand in exchange for the surface's halide", "what_changes": "the ligand", "here": "dmae"}, {"series": "On LaCl₃(10-10), one La atom takes one dmae after another", "what_changes": "their number", "here": 2}], "method": {"slab": "The slab was cut from the crystal, at r²SCAN+rVV10's lattice, as a stoichiometric and nonpolar one whose ending the learned potential PET-MAD chose. Both its sides were relaxed in r²SCAN+rVV10 before its lowest atoms were held. For this record DFT relaxed all but the 24 held atoms of the slab's 96 (La₂₄Cl₇₂), in a periodic cell of 14.92 by 15.09 Å at 60° (1.96 nm²) that is 32.5 Å high.", "dft": "Plane-wave PAW DFT in our DFT code, with a cutoff of 570 eV (around which the plane waves fade out), the Γ point alone, Gaussian smearing of 0.02 eV and a dipole correction. Each gas is one molecule in a box, at the same cutoff. Structures were converged on r²SCAN+rVV10's own forces, to 0.03 eV/Å unless a doubt says otherwise, by our optimiser, in which a learned potential only chooses the next point. Each energy is then a single point with a search for lower electronic states, magnetic ones included. The values in HSE06-D3(BJ), rev-vdW-DF2, RPBE and ωB97M-V are such single points on r²SCAN+rVV10's structures, and not those methods' own minima or saddles. RPBE has no dispersion term, so can put a state that dispersion binds, as it does a large adsorbed molecule, far too high.", "search": "Each changed surface was searched with the potential PET-MAD-S 1.6, learned from r²SCAN without spin, with D3(BJ) added, in 144 to 480 relaxations from random starts, short hot dynamics, ligands placed anew and hops of anions. Only forms in which every ligand is whole and bonded to the reacting atom, and no other metal atom has moved by over 1.6 Å, were counted. Those counts include a deeper search, from new starts and with more moves of anions, for the surface with 2 dmae on its La atom and 2 Cl fewer and the surface without its La atom and 3 Cl. The vacancy was also searched without the limit on moves, which gained 0.1 eV at most. Molecules' shapes and spins were searched with the learned potential OrbMol-v2. DFT relaxed the lowest one or few of each, and its own lowest is given. A lower form may exist.", "crystal": "The bulk crystal is LaCl₃ in the space group P6_3/m, relaxed in r²SCAN+rVV10, with a 4×4×5 mesh of k-points."}, "known_errors": ["This sort missed our check against the temperatures at which chlorosilanes and TiCl₄ begin to etch fluoride powders, which tests only an order. Over 17 cases, the energy of an atom's whole removal from one flat face in r²SCAN+rVV10 put 28 of 38 like pairs (74%) in the measured order, where the mark was 75% and chance gives 50%. Those cases rest on seven slabs, and no other ligand or sort of surface was tested.", "A search with twice the effort and another seed led DFT to a form of one of the changed surfaces over 0.1 eV lower in 11 of 46 repeated cases (by up to 1.33 eV). Those repeats were made without any deeper search. On halides, slabs with 1.5 to 2.1 times the atoms changed 12 cases' energies by 0.076 eV on average (2.1% of their mean size), and by at most 0.22. VASP, on the same structures and where it found the same total moments, changed 26 cases' energies by 0.035 eV on average (1.3% of their mean size), and by at most 0.18. A finer k-mesh changed 24 cases' energies by 0.007 eV on average (0.2% of their mean size), and by at most 0.08.", "With two or more ligands on the atom, one search alone can miss a far lower form. ", "Molecules and crystals passed our check of the changes between like cases, against measured or tabulated enthalpies, which include the vibrations that these energies lack. r²SCAN+rVV10's mean errors, with their shares of the enthalpies' mean size, were 0.17 eV (5%) for 19 sublimations of halides, 0.10 eV (9%) for 13 gaseous dimers and adducts, 0.31 eV (33%) for 9 gas reactions that each exchange two to four F for Cl (half of it from InF₃ alone) and 0.33 eV (35%) for 4 reactions that form gaseous acetylacetonates. In the first two groups its values mostly lie above the enthalpies. On r²SCAN+rVV10's structures the four shares were 4, 8, 50 and 52% in HSE06-D3(BJ); 11, 10, 39 and 46% in rev-vdW-DF2; 43, 42, 41 and 53% in RPBE; 4, 5, 35 and 24% in ωB97M-V.", "Energies are electronic ones, extrapolated to no smearing, with no zero-point, thermal or entropy terms and no spin–orbit coupling. They hold for this slab and coverage, and the slab's size wasn't varied for this case.", "These are differences between minima. No barrier was calculated, nor any decomposition of the ligands, and each gas is the one written molecule, though some would condense or form larger ones."], "values": [{"quantity": "energy to take up the last ligand from its acid", "definition": "[the surface with 1 dmae on its La atom and 1 Cl fewer] + Hdmae → [the surface with 2 dmae on its La atom and 2 Cl fewer] + HCl", "eV": {"r²SCAN+rVV10": 0.02, "HSE06-D3(BJ)": 0.04, "rev-vdW-DF2": -0.01, "RPBE": 0.73, "ωB97M-V": -0.09}, "agreement": "The 4 methods with dispersion disagree on the sign, and span 0.13 eV."}, {"quantity": "energy for the atom to leave with its ligands", "definition": "[the surface with 2 dmae on its La atom and 2 Cl fewer] → [the surface without its La atom and 3 Cl] + LaCl(dmae)₂", "eV": {"r²SCAN+rVV10": 5.07, "HSE06-D3(BJ)": 5.25, "rev-vdW-DF2": 4.6, "RPBE": 1.47, "ωB97M-V": 5.71}, "agreement": "The 4 methods with dispersion agree on the sign, and span 1.11 eV, or 22% of r²SCAN+rVV10's value. RPBE, without dispersion, has the same sign as r²SCAN+rVV10."}, {"quantity": "energy for the atom to leave as its plain halide", "definition": "[the starting surface] → [the surface without its La atom and 3 Cl] + LaCl₃", "eV": {"r²SCAN+rVV10": 4.93, "HSE06-D3(BJ)": 5.1, "rev-vdW-DF2": 4.51, "RPBE": 2.21, "ωB97M-V": 5.44}, "agreement": "The 4 methods with dispersion agree on the sign, and span 0.93 eV, or 19% of r²SCAN+rVV10's value. RPBE, without dispersion, has the same sign as r²SCAN+rVV10."}, {"quantity": "energy of the whole removal from this site", "definition": "[the starting surface] + 2 Hdmae → [the surface without its La atom and 3 Cl] + LaCl(dmae)₂ + 2 HCl", "eV": {"r²SCAN+rVV10": 4.81, "HSE06-D3(BJ)": 5.07, "rev-vdW-DF2": 4.31, "RPBE": 2.65, "ωB97M-V": 5.26}, "agreement": "The 4 methods with dispersion agree on the sign, and span 0.95 eV, or 20% of r²SCAN+rVV10's value. RPBE, without dispersion, has the same sign as r²SCAN+rVV10."}, {"quantity": "energy of the whole removal from the bulk crystal", "definition": "[one La atom's share of the bulk crystal] + 2 Hdmae → LaCl(dmae)₂ + 2 HCl", "eV": {"r²SCAN+rVV10": 3.38, "HSE06-D3(BJ)": 3.62, "rev-vdW-DF2": 2.99, "RPBE": 1.93, "ωB97M-V": 3.62}, "agreement": "The 4 methods with dispersion agree on the sign, and span 0.63 eV, or 19% of r²SCAN+rVV10's value. RPBE, without dispersion, has the same sign as r²SCAN+rVV10."}], "states": {"about": "All of these are r²SCAN+rVV10's, unless a key names another method. An atom's number is its place in the cell, and a bonded neighbour is any atom within about 1.3 times the sum of the covalent radii. A slab's gap and edges are those of the whole thin slab at its k-points, surface states and underside included, so they aren't the material's own. Where a molecule has no bound empty level, its LUMO is a state of its box. The dipole is the whole cell's, and is positive where its positive end is on top. Numbers differ from state to state. Positions are those of the reacting atom, its ligands and their bonded neighbours, or of the atoms around a vacancy, with the vacuum along +z.", "each": [{"state": "the starting surface", "formula": "La₂₄Cl₇₂", "bonded_neighbours_Å": {"La22": "8 Cl at 2.87 to 3.00"}, "bonds_that_tie_it_to_the_surface_Å": {"La22": [2.87, 2.87, 2.89, 2.93, 2.95, 2.95, 3.0, 3.0]}, "bader_charges_e": {"La22": 2.14}, "gap_eV": {"r²SCAN+rVV10": 4.34, "HSE06-D3(BJ)": 5.71}, "band_edges_from_the_vacuum_eV": {"r²SCAN+rVV10": {"highest_filled": -8.01, "lowest_empty": -3.68}, "HSE06-D3(BJ)": {"highest_filled": -8.57, "lowest_empty": -2.87}}, "dipole_e_Å": -0.01, "positions_Å": "La22 11.19 1.09 16.20; Cl56 10.42 -1.09 14.37; Cl57 13.23 -1.09 16.48; Cl65 12.98 1.09 13.88; Cl75 10.42 3.28 14.37; Cl76 13.23 3.28 16.48; Cl77 8.31 1.09 15.90; Cl85 10.32 -1.09 17.85; Cl89 10.31 3.28 17.85"}, {"state": "the surface with 1 dmae on its La atom and 1 Cl fewer", "formula": "La₂₄C₄H₁₀NOCl₇₁", "other_starts_relaxed_by_dft_lie_higher_by_eV": [0.0, 0.0, 0.07], "bonded_neighbours_Å": {"La22": "O96 2.44, N99 2.80, Cl77 2.91, Cl85 2.97, Cl75 3.01, Cl76 3.02, Cl65 3.04, Cl57 3.11, Cl56 3.13"}, "bonds_that_tie_it_to_the_surface_Å": {"La22": [2.91, 2.97, 3.01, 3.02, 3.04, 3.11, 3.13]}, "ligands'_bonds_to_metal_atoms_Å": ["dmae: O96–La20 2.38, O96–La22 2.44, N99–La22 2.80"], "rise_from_its_starting_place_Å": 0.22, "bader_charges_e": {"La22": 2.17, "O96": -1.21, "N99": -1.07, "sum over the ligands": -0.61}, "gap_eV": {"r²SCAN+rVV10": 4.14, "HSE06-D3(BJ)": 5.64}, "dipole_e_Å": 0.87}, {"state": "the surface with 2 dmae on its La atom and 2 Cl fewer", "formula": "La₂₄C₈H₂₀N₂O₂Cl₇₀", "other_starts_relaxed_by_dft_lie_higher_by_eV": [0.04, 0.07, 0.22], "bonded_neighbours_Å": {"La22": "O111 2.46, O95 2.47, Cl77 2.87, Cl75 2.93, Cl56 2.93, Cl65 2.96, Cl57 3.00, Cl76 3.00"}, "bonds_that_tie_it_to_the_surface_Å": {"La22": [2.87, 2.93, 2.93, 2.96, 3.0, 3.0]}, "ligands'_bonds_to_metal_atoms_Å": ["dmae: O95–La14 2.43, O95–La22 2.47, N98–La14 2.84", "dmae: O111–La20 2.43, O111–La22 2.46, N114–La20 2.84"], "rise_from_its_starting_place_Å": -0.13, "bader_charges_e": {"La22": 2.17, "O95": -1.23, "N98": -1.06, "O111": -1.23, "N114": -1.06, "sum over the ligands": -1.3}, "gap_eV": {"r²SCAN+rVV10": 4.06, "HSE06-D3(BJ)": 5.59}, "band_edges_from_the_vacuum_eV": {"r²SCAN+rVV10": {"highest_filled": -6.37, "lowest_empty": -2.3}, "HSE06-D3(BJ)": {"highest_filled": -7.07, "lowest_empty": -1.48}}, "dipole_e_Å": 1.49, "positions_Å": "La14 11.23 -3.11 16.37; La20 11.23 5.29 16.37; La22 11.15 1.09 16.07; Cl56 10.43 -1.12 14.28; Cl57 13.33 -0.95 16.40; Cl65 13.01 1.09 13.77; Cl75 10.43 3.30 14.28; Cl76 13.33 3.13 16.39; Cl77 8.29 1.09 15.94; O95 10.54 -0.97 17.29; C96 10.39 -0.97 18.69; C97 11.70 -1.33 19.37; N98 12.09 -2.73 19.05; C99 13.55 -2.90 19.21; C100 11.43 -3.62 20.02; H101 10.06 0.02 19.05; H102 9.59 -1.67 18.99; H103 11.64 -1.20 20.46; H104 12.49 -0.67 18.99; H105 13.82 -3.93 18.98; H106 13.85 -2.68 20.24; H107 14.08 -2.24 18.53; H108 11.71 -4.65 19.82; H109 11.74 -3.36 21.04; H110 10.35 -3.55 19.95; O111 10.55 3.14 17.29; C112 10.43 3.12 18.70; C113 11.75 3.50 19.35; N114 12.11 4.91 19.04; C115 11.43 5.78 20.02; C116 13.56 5.11 19.20; H117 9.62 3.78 19.02; H118 10.14 2.11 19.05; H119 11.70 3.36 20.44; H120 12.54 2.86 18.96; H121 10.35 5.69 19.95; H122 11.69 6.82 19.82; H123 11.75 5.52 21.04; H124 13.81 6.14 18.98; H125 14.10 4.46 18.51; H126 13.87 4.87 20.22"}, {"state": "Hdmae", "formula": "C₄H₁₁NO", "bonded_neighbours_Å": {"H1": "O2 0.97"}, "bader_charges_e": {"H1": 0.57, "O2": -1.14, "N5": -1.05}}, {"state": "HCl", "formula": "HCl", "bonded_neighbours_Å": {"H1": "Cl2 1.28"}, "bader_charges_e": {"H1": 0.29, "Cl2": -0.29}}, {"state": "the surface without its La atom and 3 Cl", "formula": "La₂₃Cl₆₉", "other_starts_relaxed_by_dft_lie_higher_by_eV": [0.01, 0.19, 0.56], "bonded_neighbours_Å": {"Cl55": "La13 2.77, La14 2.88", "Cl73": "La21 2.77, La20 2.88", "Cl63": "La17 2.80, La16 2.80", "Cl85": "La20 2.76, La16 2.98", "Cl81": "La14 2.76, La17 2.98", "La14": "Cl81 2.76, Cl54 2.85, Cl55 2.88, Cl59 2.89, Cl82 2.90, Cl56 2.90, Cl76 2.94", "La20": "Cl85 2.76, Cl61 2.85, Cl73 2.88, Cl84 2.89, Cl68 2.89, Cl70 2.90, Cl69 2.93", "La16": "9 Cl at 2.80 to 3.09"}, "gap_eV": {"r²SCAN+rVV10": 4.16, "HSE06-D3(BJ)": 5.48}, "dipole_e_Å": 0.16, "positions_Å": "La14 18.58 9.74 15.98; La16 22.20 16.32 14.21; La20 18.58 18.67 15.98; Cl55 17.50 12.23 15.02; Cl63 20.38 14.20 14.05; Cl73 17.50 16.18 15.02; Cl81 20.50 11.62 16.61; Cl85 20.50 16.79 16.61"}, {"state": "LaCl(dmae)₂", "formula": "LaC₈H₂₀N₂O₂Cl", "other_starts_relaxed_by_dft_lie_higher_by_eV": [0.07], "bonded_neighbours_Å": {"La1": "O3 2.21, O19 2.21, N22 2.67, N6 2.71, Cl2 2.72"}, "bader_charges_e": {"La1": 2.1, "Cl2": -0.8, "O3": -1.23, "N6": -1.08, "O19": -1.23, "N22": -1.08}, "homo_lumo_gap_eV": {"r²SCAN+rVV10": 4.9, "HSE06-D3(BJ)": 5.62}, "positions_Å": "La1 10.23 9.25 9.68; Cl2 11.80 7.49 8.33; O3 8.10 9.49 9.16; C4 7.02 9.51 10.03; C5 7.50 9.60 11.48; N6 8.58 8.62 11.74; C7 9.15 8.84 13.07; C8 8.11 7.24 11.60; H9 6.36 10.38 9.85; H10 6.38 8.62 9.90; H11 6.67 9.46 12.19; H12 7.94 10.59 11.65; H13 8.40 8.71 13.86; H14 9.56 9.86 13.12; H15 9.96 8.13 13.25; H16 8.92 6.56 11.83; H17 7.28 7.03 12.29; H18 7.77 7.06 10.58; O19 10.98 10.95 10.88; C20 11.22 12.25 10.46; C21 10.53 12.49 9.11; N22 10.80 11.38 8.18; C23 9.97 11.49 6.98; C24 12.22 11.30 7.82; H25 12.30 12.45 10.37; H26 10.83 12.99 11.17; H27 10.84 13.45 8.67; H28 9.45 12.52 9.26; H29 10.15 10.64 6.33; H30 8.92 11.48 7.27; H31 10.18 12.42 6.42; H32 12.37 10.46 7.14; H33 12.56 12.23 7.33; H34 12.82 11.13 8.71"}, {"state": "LaCl₃", "formula": "LaCl₃", "bonded_neighbours_Å": {"La1": "Cl3 2.58, Cl4 2.58, Cl2 2.58"}, "bader_charges_e": {"La1": 2.07, "Cl4": -0.69}}]}, "run_times": ["r²SCAN+rVV10 relaxation in our DFT code, with the learned potential PET-MAD choosing the steps, 17 runs (92 to 126 atoms): 38 to 264 s each on 16 vCPUs (AMD EPYC, Intel Xeon).", "r²SCAN+rVV10 single point in our DFT code, with a search for lower electronic states, 17 runs (92 to 126 atoms): 76 to 338 s each on 16 vCPUs (AMD EPYC, Intel Xeon).", "search for low forms with the learned potential PET-MAD and D3(BJ), 7 runs (92 to 126 atoms): 737 to 2,798 s each on 16 vCPUs (AMD EPYC, Intel Xeon).", "search for low forms with the learned potential PET-MAD and D3(BJ) (96 atoms): 1,406 s on 32 vCPUs (AMD EPYC).", "rev-vdW-DF2 single point in our DFT code, with a search for lower electronic states, 5 runs (92 to 126 atoms): 58 to 280 s each on 16 vCPUs (AMD EPYC, Intel Xeon).", "RPBE single point in our DFT code, with a search for lower electronic states, 5 runs (92 to 126 atoms): 40 to 163 s each on 16 vCPUs (AMD EPYC, Intel Xeon).", "HSE06-D3(BJ) single point in our DFT code, with a search for lower electronic states, 3 runs (92 to 96 atoms): 18 to 22 s each on one H200.", "ωB97M-V single point in our DFT code, with a search for lower electronic states, 3 runs (96 to 126 atoms): 46 to 63 s each on one H100.", "HSE06-D3(BJ) single point in our DFT code, with a search for lower electronic states, 2 runs (111 to 126 atoms): 22 to 23 s each on one H100.", "search for a molecule's low forms with the learned potential OrbMol-v2, 4 runs (2 to 34 atoms): 9 to 127 s each on 8 vCPUs (AMD EPYC).", "r²SCAN+rVV10 relaxation of a molecule in our DFT code, with the learned potential OrbMol-v2 choosing the steps, 5 runs (2 to 34 atoms): 13 to 115 s each on 16 vCPUs (AMD EPYC).", "r²SCAN+rVV10 single point of a molecule in our DFT code, with a search for lower electronic states, 3 runs (2 to 17 atoms): 37 to 51 s each on 8 vCPUs (AMD EPYC).", "rev-vdW-DF2 single point of a molecule in our DFT code, with a search for lower electronic states, 3 runs (2 to 17 atoms): 21 to 31 s each on 8 vCPUs (AMD EPYC).", "RPBE single point of a molecule in our DFT code, with a search for lower electronic states, 3 runs (2 to 17 atoms): 9 to 18 s each on 8 vCPUs (AMD EPYC).", "HSE06-D3(BJ) single point of a molecule in our DFT code, with a search for lower electronic states (17 atoms): 17 s on one H200.", "ωB97M-V single point of a molecule in our DFT code, with a search for lower electronic states (17 atoms): 19 s on one H200.", "HSE06-D3(BJ) single point of a molecule in our DFT code, with a search for lower electronic states, 2 runs (2 to 4 atoms): 17 to 31 s each on 8 vCPUs (AMD EPYC).", "ωB97M-V single point of a molecule in our DFT code, with a search for lower electronic states, 2 runs (2 to 4 atoms): 60 to 78 s each on 8 vCPUs (AMD EPYC).", "ωB97M-V single point in our DFT code, with a search for lower electronic states, 2 runs (92 atoms): 45 to 48 s each on one H200.", "r²SCAN+rVV10 single point of a molecule in our DFT code, with a search for lower electronic states, 2 runs (34 atoms): 55 to 146 s each on 16 vCPUs (AMD EPYC, Intel Xeon).", "rev-vdW-DF2 single point of a molecule in our DFT code, with a search for lower electronic states (34 atoms): 82 s on 16 vCPUs (AMD EPYC).", "RPBE single point of a molecule in our DFT code, with a search for lower electronic states (34 atoms): 109 s on 16 vCPUs (Intel Xeon).", "HSE06-D3(BJ) single point of a molecule in our DFT code, with a search for lower electronic states (34 atoms): 14 s on one H100.", "ωB97M-V single point of a molecule in our DFT code, with a search for lower electronic states (34 atoms): 33 s on one H100.", "r²SCAN+rVV10 single point of the bulk crystal in our DFT code, with a search for lower electronic states (8 atoms): 7 s on 16 vCPUs (AMD EPYC).", "rev-vdW-DF2 single point of the bulk crystal in our DFT code, with a search for lower electronic states (8 atoms): 5 s on 16 vCPUs (AMD EPYC).", "RPBE single point of the bulk crystal in our DFT code, with a search for lower electronic states (8 atoms): 5 s on 16 vCPUs (AMD EPYC).", "HSE06-D3(BJ) single point of the bulk crystal in our DFT code, with a search for lower electronic states (8 atoms): 97 s on 16 vCPUs (AMD EPYC).", "ωB97M-V single point of the bulk crystal in our DFT code, with a search for lower electronic states (8 atoms): 18 s on one H200."]}